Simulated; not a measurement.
{"formula": "KLi2(OH)3", "space_group": "P2_1/m", "property": "orbital make-up of the electronic states", "method": {"name": "r²SCAN+rVV10, with Löwdin's projections of the states", "program": "our DFT code", "known_error": "In our tests on 61 crystals, our DFT code and VASP agreed within 0.05 eV on a centre and 1 point on a share nine times in ten, but another choice of orbitals often changes a share by 10 to 60% of itself, and typically moves a centre by 0.1 eV, or by 0.3 for an early metal's d and 0.7 for a metal's p."}, "notes": ["Our DFT code projects the states on free atoms' orbitals, made orthogonal by Löwdin's method, and our own script averages over energy, so counts and shares are approximate.", "A shell's centre is the mean energy of the middle 80% of its filled states, over all its element's atoms, and its marks are the means around their 10% and 90% points. Its count includes its share of the bonds, so a formally empty shell has one too.", "What a shell has below the lowest energy that is counted, as in the 2s bands of N, O and F, is left out, so its count can be short.", "Energies are from the valence-band top, and states are counted down to −12 eV, or −17 for K 3p. A shell may have gaps between its marks, so its centre is a mean and needn't be a level. Weight in a distant band can pull a mark far out, and the centre too.", "The shares of the highest filled and the lowest empty state are means over any states that are degenerate with them. Those within 0.3 eV can differ, since a flatter band nearby can outweigh that state.", "The remaining notes are on the crystal's structure and ground state.", "The gap in r²SCAN+rVV10 is typically 20 to 30% too narrow, by our tests."], "caution": "Some of these results are doubtful; see the notes after them.", "structure": {"cell": {"a": 5.663, "b": 5.034, "c": 5.946, "beta": 102.48}, "sites": [["K", "2e", 0.1579, 0.25, 0.2734], ["Li", "4f", 0.3487, 0.0043, 0.8156], ["O", "2e", 0.0881, 0.25, 0.7967], ["O", "2e", 0.6182, 0.25, 0.9207], ["O", "2e", 0.6763, 0.25, 0.4203], ["H", "2e", 0.6135, 0.25, 0.5586], ["H", "2e", 0.7806, 0.25, 0.8906], ["H", "2e", 0.9687, 0.25, 0.6518]], "relaxed_in": "r²SCAN+rVV10", "starting_structure": "a calculated one from the Materials Project"}, "values": {"filled_shells": {"K 3p": {"electrons_per_atom": 6.0, "centre_eV": -11.58, "lower_mark_eV": -11.6, "upper_mark_eV": -11.5}, "O 2p": {"electrons_per_atom": 5.3, "centre_eV": -1.62, "lower_mark_eV": -4.8, "upper_mark_eV": -0.2}, "H 1s": {"electrons_per_atom": 0.3, "centre_eV": -4.54, "lower_mark_eV": -5.1, "upper_mark_eV": -3.8}}, "shares_within_0.3_eV_of_the_valence_band_top_percent": {"O 2p": 97, "the rest": 2}, "shares_within_0.3_eV_of_the_conduction_band_bottom_percent": {"H 1s": 6, "O 2p": 4, "the rest": 90}, "shares_of_the_highest_filled_state_percent": {"O 2p": 98, "the rest": 1}, "shares_of_the_lowest_empty_state_percent": {"H 1s": 6, "O 2p": 2, "the rest": 92}}, "ground_state": {"method": "r²SCAN+rVV10", "program": "our DFT code", "energy_above_hull_meV_per_atom": 0, "magnetic_order": "none"}, "notes_on_the_results": {"notes": ["The highest energy at which K 3p holds most of the states is −11.48 eV, and the next band begins 6.20 eV above that.", "The rest of the states lies in shells that aren't named, such as most elements' outer s, or in no orbital, as between the atoms. At the conduction-band bottom it is so large that the named shells are a poor description. Most metals' empty p shells aren't projected on, so their neighbours' counts and shares take in part of that weight.", "The remaining notes are on the crystal's structure and ground state.", "Learned potentials relaxed some other structures of this formula and put them higher, and DFT didn't calculate them, so one may still be lower."]}, "run_times": {"this_property": ["Our DFT code, r²SCAN+rVV10 single point with density of states (18 atoms, 5×5×5 k-mesh, 1,100-point k-mesh for the density of states): 18 s on 16 vCPUs (AMD EPYC)."]}}